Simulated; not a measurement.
{"formula": "HoTiSi", "space_group": "P4/nmm", "property": "phonon spectrum", "method": {"name": "harmonic phonons by finite displacements in r²SCAN", "program": "Our DFT code for the forces and phonopy 4.13 for the interpolation, with our own scripts for the force constants and sums", "known_error": "In our tests on crystals that r²SCAN makes magnetic metals, the highest optical frequency at Γ, without any longitudinal shift, was typically 4% from the measured one and at worst 19% (12 crystals), but it gave a stable ferromagnet (hcp Co) a large imaginary mode in two programs."}, "notes": ["The force constants are from frozen waves at 8 distinct wavevectors, on a superlattice that is at least 11 Å across.", "The electrons are smeared by 0.15 eV, which weakens any anomaly that comes from the Fermi surface.", "The sums over the modes are given whether or not the crystal survives to each temperature, and leave out anharmonicity, thermal expansion, the electrons' part and the spins' part.", "The sums also lack the part of the 4f electrons that are held in the core.", "The k-points can move a metal's low modes far: in our tests a denser mesh raised one by half in one metal, and made a large imaginary one real in another.", "The spectrum is that of this magnetic state, and weak moments that the real metal lacks could hide an instability.", "An instability that the Fermi surface causes between the calculated wavevectors could be missed, as could a weak one to a uniform strain.", "The Debye temperature is that of a Debye spectrum with the same mean frequency, and can lie far from the usual one, which rests on the sound waves.", "The dispersion's lines are in the reciprocal axes of the conventional cell, and run from Γ up to the wave that doubles the primitive cell. A point with * is interpolated, which is least sure for the lowest branches, and can make a real mode imaginary.", "Our tests of these vibrations against measurement had no crystal with a partly filled 4f shell in the core.", "The remaining notes are on the crystal's structure and ground state.", "Ho is calculated as trivalent, with its 4f electrons held in the core, so their moment and levels are left out. Its PAW file is pslibrary's, regenerated with an added f projector that was set by agreement with VASP.", "r²SCAN can give a metal moments that are too large, or that the real one lacks, and can choose the wrong order."], "structure": {"origin_choice": 2, "cell": {"a": 4.002, "c": 7.605}, "sites": [["Ho", "2c", 0.25, 0.25, 0.3483], ["Ti", "2a", 0.75, 0.25, 0], ["Si", "2c", 0.25, 0.25, 0.7608]], "relaxed_in": "r²SCAN", "starting_structure": "a calculated one from the Materials Project"}, "values": {"has_imaginary_modes": false, "highest_frequency_cm-1": 320, "optical_frequencies_at_gamma_cm-1": [98, 98, 110, 151, 151, 173, 230, 234, 234, 275, 291, 291, 295, 295, 320], "frequencies_at_zone_boundary_cm-1": {"Z": [60, 60, 70, 70, 96, 96, 154, 154, 162, 232, 232, 240, 280, 292, 292, 296, 296, 318], "A": [86, 86, 93, 93, 110, 110, 144, 144, 193, 193, 208, 208, 289, 289, 296, 296, 310, 310], "M": [87, 87, 93, 93, 110, 110, 146, 146, 199, 199, 204, 204, 284, 284, 304, 304, 307, 307], "X": [92, 92, 104, 104, 107, 107, 167, 167, 198, 198, 210, 210, 291, 291, 295, 295, 309, 309], "R": [95, 95, 103, 103, 107, 107, 166, 166, 199, 199, 212, 212, 292, 292, 296, 296, 309, 309]}, "dispersion_cm-1": {"(ζ, 0, 0)": {"ζ = 0": [0, 0, 0, 98, 98, 110, 151, 151, 173, 230, 234, 234, 275, 291, 291, 295, 295, 320], "ζ = 1/8*": [33, 40, 48, 96, 100, 109, 149, 155, 174, 230, 232, 232, 274, 291, 292, 295, 297, 319], "ζ = 1/4*": [63, 73, 85, 94, 104, 106, 146, 165, 177, 223, 225, 226, 275, 294, 294, 295, 302, 315], "ζ = 3/8*": [87, 93, 94, 96, 106, 109, 153, 177, 181, 211, 214, 218, 281, 295, 295, 297, 306, 310], "ζ = 1/2": [92, 92, 104, 104, 107, 107, 167, 167, 198, 198, 210, 210, 291, 291, 295, 295, 309, 309]}, "(ζ, ζ, 0)": {"ζ = 0": [0, 0, 0, 98, 98, 110, 151, 151, 173, 230, 234, 234, 275, 291, 291, 295, 295, 320], "ζ = 1/8*": [29, 46, 77, 98, 99, 108, 149, 157, 175, 229, 229, 231, 273, 291, 292, 295, 300, 318], "ζ = 1/4": [58, 87, 97, 101, 102, 109, 144, 177, 180, 212, 218, 221, 274, 290, 297, 298, 306, 315], "ζ = 3/8*": [80, 94, 96, 96, 106, 110, 144, 172, 188, 195, 208, 210, 282, 287, 302, 302, 307, 310], "ζ = 1/2": [87, 87, 93, 93, 110, 110, 146, 146, 199, 199, 204, 204, 284, 284, 304, 304, 307, 307]}, "(0, 0, ζ)": {"ζ = 0": [0, 0, 0, 98, 98, 110, 151, 151, 173, 230, 234, 234, 275, 291, 291, 295, 295, 320], "ζ = 1/8*": [17, 17, 29, 95, 95, 110, 152, 152, 172, 232, 233, 233, 276, 291, 291, 295, 295, 320], "ζ = 1/4*": [34, 34, 56, 89, 89, 109, 153, 153, 168, 233, 233, 235, 278, 291, 291, 295, 295, 319], "ζ = 3/8*": [49, 49, 79, 79, 79, 105, 154, 154, 164, 232, 232, 239, 279, 292, 292, 296, 296, 318], "ζ = 1/2": [60, 60, 70, 70, 96, 96, 154, 154, 162, 232, 232, 240, 280, 292, 292, 296, 296, 318]}}, "density_of_states": {"bin_width_cm-1": 20, "percent_of_modes": [0, 0, 1, 3, 16, 13, 0, 6, 7, 5, 9, 6, 0, 3, 18, 12]}, "mean_frequency_cm-1": 194, "mean_frequency_by_element_cm-1": {"Ho": 102, "Ti": 211, "Si": 269}, "debye_temperature_of_the_mean_frequency_K": 372, "widest_gap_cm-1": 32, "branch_groups": [{"branches": 6, "range_cm-1": [0, 114], "kinetic_energy_percent": {"Ho": 92}}, {"branches": 6, "range_cm-1": [143, 240], "kinetic_energy_percent": {"Ti": 73, "Si": 20}}, {"branches": 6, "range_cm-1": [272, 320], "kinetic_energy_percent": {"Si": 77, "Ti": 22}}], "zero_point_energy_meV_per_atom": 36.1, "vibrational_free_energy_meV_per_atom": {"50 K": 36, "100 K": 33, "200 K": 16, "298 K": -11, "600 K": -135, "1000 K": -359}, "vibrational_entropy_J_per_K_mol_atoms": {"50 K": 2.7, "100 K": 9.5, "200 K": 21.8, "298 K": 30.5, "600 K": 47.2, "1000 K": 59.8}, "isochoric_heat_capacity_J_per_K_mol_atoms": {"50 K": 6.0, "100 K": 13.9, "200 K": 20.9, "298 K": 22.9, "600 K": 24.4, "1000 K": 24.8}, "isochoric_specific_heat_at_298_K_J_per_g_K": 0.286, "mean_on_site_force_constant_N_per_m": {"Ho": 111, "Ti": 136, "Si": 124}, "rms_displacement_along_one_axis_at_298_K_Å": {"Ho": 0.074, "Ti": 0.074, "Si": 0.077}, "rms_displacement_along_one_axis_at_0_K_Å": {"Ho": 0.033, "Ti": 0.043, "Si": 0.05}, "rms_displacement_by_axis_at_298_K_Å": {"Ho": {"c": 0.07, "perpendicular to c": 0.076}, "Ti": {"c": 0.07, "perpendicular to c": 0.076}, "Si": {"c": 0.08, "perpendicular to c": 0.076}}}, "ground_state": {"method": "r²SCAN", "program": "our DFT code", "energy_above_hull_meV_per_atom": 0, "magnetic_order_without_4f_moments": "ferromagnetic"}, "notes_on_the_results": {"notes": ["The zone's boundary is listed only where a wave doubles the cell. The softest mode there has 61% of its kinetic energy on Ho, 26% on Ti and 13% on Si, and moves the atoms mostly perpendicular to c.", "The forces are those of its calculated ferromagnetic order at 0 K."]}, "run_times": {"this_property": ["Our DFT code, r²SCAN single point (6 atoms, 864 k-points, spin-polarised): 73 s on 4 vCPUs (Intel Xeon).", "Our DFT code, r²SCAN single point, 25 runs (spin-polarised): from 73 s (6 atoms, 864 k-points) to 13 min (24 atoms, 216 k-points) on 16 vCPUs, summing to 1.8 h.", "phonopy, phonon spectrum and thermal properties from given force constants (6 atoms): 1 s on 4 vCPUs (Intel Xeon).", "phonopy, phonon density of states from given force constants (6 atoms): 1 s on 4 vCPUs (Intel Xeon).", "phonopy, phonon dispersion from given force constants (6 atoms): 1 s on 4 vCPUs (Intel Xeon).", "Together these used 29 vCPU-hours."]}}